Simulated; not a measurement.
{"formula": "Bi(SH)S", "space_group": "Pnma", "property": "Bader charges", "method": {"name": "r²SCAN+rVV10, with Bader's analysis of the density", "program": "our DFT code", "known_error": "In our tests on over 100 crystals, our DFT code's and VASP's mean charges of an element differed by 0.01 e in the median, and by about 0.3 e at most, in perchlorates, where our DFT code's match a calculation with all the electrons."}, "notes": ["Sites are numbered by element in the order of the structure's list, and are given only where an element's atoms differ by 0.05 e or more.", "A Bader charge is not an oxidation state: in a salt it's usually smaller, and in an alloy it also counts how the atoms share the space.", "Our own script averages the atoms' charges, and gives any maximum of the density on a bond between two like atoms of a non-metal or metalloid to those atoms.", "The values leave out spin–orbit coupling.", "The remaining notes are on the crystal's structure and ground state.", "Without spin–orbit coupling, the gap in r²SCAN+rVV10 of a compound of Pb, Bi or Po can be far wider than the real one, as it is in PbTe and Bi₂Te₃.", "With spin–orbit coupling a gap in r²SCAN+rVV10 is usually too narrow, so it needn't be nearer the real one than the gap without."], "structure": {"cell": {"a": 7.361, "b": 4.002, "c": 11.406}, "sites": [["Bi", "4c", 0.1251, 0.25, 0.128], ["H", "4c", 0.422, 0.25, 0.858], ["S", "4c", 0.0479, 0.25, 0.7281], ["S", "4c", 0.3005, 0.25, 0.4652]], "relaxed_in": "r²SCAN+rVV10", "starting_structure": "a guess, made by putting other elements into another crystal's structure, and relaxing or resizing it with learned potentials"}, "values": {"mean_charges_e": {"Bi": 1.38, "H": 0.02, "S": -0.7}, "charges_of_unlike_sites_e": {"S1": -0.52, "S2": -0.88}, "mean_basin_volumes_Å3": {"Bi": 22.7, "H": 6.3, "S": 27.5}}, "ground_state": {"method": "r²SCAN+rVV10", "program": "our DFT code", "energy_above_hull_meV_per_atom": 0, "magnetic_order": "none"}, "run_times": {"this_property": ["Our DFT code, r²SCAN+rVV10 single point with Bader charges (16 atoms, 112 k-points): 40 s on 4 vCPUs (Intel Xeon)."]}}